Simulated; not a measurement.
{"formula": "La2Pd4BiSb3", "space_group": "P-4m2", "property": "band gap", "method": {"name": "HSE06, without phonons or spin–orbit coupling, but for the values that name the coupling", "program": "dft", "known_error": "In our tests HSE06 closed several narrow gaps, of up to 0.3 eV, and an optical one of 0.75 eV. A zero can also be false where the real crystal has a lower symmetry."}, "structure": {"cell": {"a": 4.684, "c": 10.687}, "sites": [["La", "2g", 0, 0.5, 0.2334], ["Pd", "1a", 0, 0, 0], ["Pd", "1b", 0.5, 0.5, 0], ["Pd", "2g", 0, 0.5, 0.6328], ["Bi", "1c", 0.5, 0.5, 0.5], ["Sb", "1d", 0, 0, 0.5], ["Sb", "2g", 0, 0.5, 0.8749]], "relaxed_in": "r²SCAN", "starting_structure": "a calculated one from the Alexandria database"}, "values": {"band_gap_eV": 0.0, "band_gap_with_spin_orbit_eV": 0.0}, "ground_state": {"method": "r²SCAN", "program": "dft", "energy_above_hull_meV_per_atom": 15, "band_gap_eV": 0.0, "band_gap_with_spin_orbit_eV": 0.0, "magnetic_order": "none"}, "notes_on_the_results": {"notes": ["When HSE06 is made self-consistent with spin–orbit coupling, there is still no gap."]}, "run_times": {"this_property": ["HSE06 single point with band energies (10 atoms, 64 k-points, bands at 3 k-points): 28 s on 16 vCPUs (Intel Xeon).", "r²SCAN+SOC single point with band energies (10 atoms, 147 k-points, with a search for the band edges over many further k-points): 19 s on 16 vCPUs (Intel Xeon).", "HSE06+SOC single point with band energies (10 atoms, 64 k-points, bands at 2 k-points): 4.5 min on 32 vCPUs (Intel Xeon).", "Together these used 2.6 vCPU-hours."]}}